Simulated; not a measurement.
{"formula": "MgNiF6", "space_group": "R-3", "property": "lattice thermal conductivity", "of": {"temperature_K": 600}, "method": {"name": "the phonons' Boltzmann equation with three-phonon, four-phonon and isotope scattering, and wave-like tunnelling between branches, on forces from r²SCAN+U", "program": "The DFT code, phono3py 4.13 and FourPhonon 1.3, with our own scripts for the force constants", "known_error": "In our test of r²SCAN near 300 K on 7 crystals with such strongly damped phonons, it was typically a factor of 1.4 from the measured value, and mostly too low."}, "notes": ["The crystal is taken as perfectly ordered, and any mixing of its elements on one kind of site, as in a solid solution, would usually lower the conductivity, and greatly if their masses differ widely.", "The conductivity is a mean over directions, for the perfect lattice as it is at 0 K, whether or not that survives to this temperature.", "The force constants were fitted to the forces in 170 randomly displaced supercells, with Born charges found by perturbation theory with r²SCAN+U.", "The strongest bonds set the cubic forces' share, which says little of a loosely held atom.", "The carriers' medians are weighted by the heat that each mode carries, and that of the free path needn't be the product of the other two. These medians follow whichever modes still carry the heat, so more scattering can raise them.", "Branches are counted from the lowest at each wavevector.", "The phonons' mesh has 1,089 wavevectors, and a listed mode's share of the heat is that of all its equivalent wavevectors together. The modes nearest Γ also stand for the longer waves that the mesh misses, so their shares, and those of the lowest frequencies, depend on the mesh. The four-phonon rates are sampled at random, so the lifetime and share of a mode that is scattered mostly that way can be far off.", "Tunnelling between branches is in the conductivity, and is left out of the shares of the heat and of the medians.", "Wavevectors q are in the reciprocal axes of the conventional cell.", "The remaining notes are on the crystal's structure and ground state.", "In a compound of low-spin Fe, Co or Ni without moments, the gap in r²SCAN+U can be too wide as well as too narrow."], "caution": "Some of these results are doubtful; see the notes after them.", "structure": {"cell": {"a": 4.831, "c": 13.021}, "sites": [["Mg", "3a", 0, 0, 0], ["Ni", "3b", 0, 0, 0.5], ["F", "18f", 0.0193, 0.3086, 0.5789]], "relaxed_in": "r²SCAN+U (U = 2.4 eV on Ni)", "starting_structure": "a calculated one from the Materials Project"}, "values": {"conductivity_W_per_m_K": 4.8, "conductivity_by_axis_W_per_m_K": {"a": 4.3, "b": 4.3, "c": 5.7}, "isotopically_pure_conductivity_W_per_m_K": 4.8, "conductivity_in_100_nm_grains_W_per_m_K": 4.0, "conductivity_by_axis_within_one_100_nm_grain_W_per_m_K": {"a": 3.7, "b": 3.7, "c": 4.8}, "frequency_below_which_heat_is_carried_in_100_nm_grains_cm-1": {"50%": 82, "90%": 285}, "percent_of_heat_by_the_lowest_three_branches_in_100_nm_grains": 83, "lattice_thermal_diffusivity_mm2_per_s": 1.4, "isochoric_heat_capacity_MJ_per_m3_K": 3.52, "heat_carriers": {"median_free_path_nm": 15, "median_speed_km_per_s": 3.4, "median_lifetime_ps": 4.0, "percent_of_heat_capacity_that_carries_half_the_heat": 1.6}, "frequency_below_which_heat_is_carried_cm-1": {"50%": 77, "90%": 240}, "percent_of_heat_by_frequency_cm-1": {"0 to 50": 24, "50 to 100": 50, "100 to 150": 14, "150 to 200": 2, "200 to 250": 1, "250 to 300": 2, "300 to 350": 4, "over 350": 4}, "percent_of_heat_by_branch": {"1": 39, "2": 31, "3": 16, "4": 1, "5": 2, "6": 2, "7 to 24": 10}, "modes_that_carry_the_most_heat": [{"branch": 1, "at": "q = (1/11, 0, 0)", "equivalent_wavevectors": 6, "frequency_cm-1": 22, "speed_km_per_s": 4.4, "lifetime_ps": 23, "percent_of_heat": 4.4}, {"branch": 2, "at": "q = (1/11, 0, 0)", "equivalent_wavevectors": 6, "frequency_cm-1": 27, "speed_km_per_s": 5.3, "lifetime_ps": 10, "percent_of_heat": 2.9}, {"branch": 3, "at": "q = (1/11, 0, 0)", "equivalent_wavevectors": 6, "frequency_cm-1": 37, "speed_km_per_s": 6.0, "lifetime_ps": 6.5, "percent_of_heat": 2.3}, {"branch": 2, "at": "q = (0, 1/11, 1/3)", "equivalent_wavevectors": 6, "frequency_cm-1": 35, "speed_km_per_s": 4.1, "lifetime_ps": 11, "percent_of_heat": 1.8}, {"branch": 3, "at": "q = (0, 0, 1/3)", "equivalent_wavevectors": 2, "frequency_cm-1": 48, "speed_km_per_s": 5.5, "lifetime_ps": 13, "percent_of_heat": 1.8}, {"branch": 3, "at": "q = (1/11, 0, 1/3)", "equivalent_wavevectors": 6, "frequency_cm-1": 62, "speed_km_per_s": 5.4, "lifetime_ps": 5.7, "percent_of_heat": 1.7}, {"branch": 1, "at": "q = (1/11, 0, 1/3)", "equivalent_wavevectors": 6, "frequency_cm-1": 28, "speed_km_per_s": 2.5, "lifetime_ps": 23, "percent_of_heat": 1.5}, {"branch": 1, "at": "q = (0, 1/11, 1/3)", "equivalent_wavevectors": 6, "frequency_cm-1": 30, "speed_km_per_s": 2.9, "lifetime_ps": 16, "percent_of_heat": 1.4}], "heat_capacity_weighted_anharmonic_linewidth_percent_of_frequency": 4.3, "cubic_forces_at_classical_thermal_displacements_percent_of_harmonic": 23, "four_phonon_percent_of_heat_carrying_phonons_scattering": 19, "tunnelling_percent_of_conductivity": 11}, "ground_state": {"method": "r²SCAN+U", "program": "dft", "energy_above_hull_meV_per_atom": 0, "magnetic_order": "none"}, "notes_on_the_results": {"notes": ["The conductivity would be 23% higher without four-phonon scattering, and 1% higher in the relaxation-time approximation.", "Our own correction for the longest sound waves, which phono3py's mesh samples poorly, gives 8% of the conductivity.", "The grains' walls are taken to scatter every phonon. The conductivity in grains includes 0.52 W/(m K) of tunnelling, which was calculated again with the walls' scattering added to the modes' widths. The values by axis within one grain include tunnelling.", "Tunnelling isn't calculated again for the mean values without four-phonon scattering and with one isotope of each element, but is held at 0.52 W/(m K).", "By the fitted force constants, the lowest optical mode at Γ is 151 cm⁻¹, with 100% of its kinetic energy on F; and the lowest mode of the waves that double the cell, at q = (0, 1/2, 1), is 89 cm⁻¹, moving the atoms mostly perpendicular to c, with 55% of its kinetic energy on F, 33% on Ni and 12% on Mg. A mode can be low because its atoms are heavy, so these shares needn't show which atom is held most loosely.", "At 600 K its phonons are strongly damped. Heat then also shifts their frequencies, which is left out, and can change the value by a third or more.", "A separate calculation of its harmonic spectrum, by frozen waves, found no imaginary mode at its own wavevectors."]}, "run_times": {"this_property": ["Drawing of randomly displaced supercells: 2 s on 4 vCPUs (AMD EPYC).", "r²SCAN+U single point, 174 runs: from 8 s (24 atoms, 12 k-points) to 27 s (40 atoms, 16 k-points) on 4 vCPUs (AMD EPYC), summing to 44 min.", "r²SCAN+U DFPT permittivity and Born charges with their ground state (8 atoms, 196 k-points, further k-points of its own for the field's response): 13 s on 16 vCPUs (AMD EPYC).", "phono3py and FourPhonon, phonon Boltzmann transport with three-phonon scattering and randomly sampled four-phonon processes, after a fit of force constants to given forces (8 atoms, 1,089 three-phonon q-points): 3.0 min on 16 vCPUs (Intel Xeon).", "Together these used 3.8 vCPU-hours."]}}